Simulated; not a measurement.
{"material": "amorphous SiO₂/largely crystalline HfO₂ with an oxide layer of 75% Ba and 25% Eu", "family": "dipole layers between amorphous silica and largely crystalline hafnia", "design": {"dopant": "Eu", "codopant": "Ba", "share": 75}, "added_cations_1e14_per_cm2": {"Ba": 5.44, "Eu": 1.81}, "method": "Learned potentials made this structure. NEP89 quenched the two films, and PET-MAD relaxed them, and then, with every mass set to 25 u, melted the middle of the stack at 5000 K, held it at 3200 K for 4.5 ps, cooled it to 1400 K in 9 ps and then to 100 K, and relaxed it. r²SCAN in VASP at 420 eV (PAW, Γ point, dipole correction) then relaxed it for up to 12 steps, towards 0.12 eV/Å. Atoms tagged 0 stayed where the potentials put them, and those tagged 2 moved as one body. A threshold shift is the vacuum step of a blank, which is the same stack with a layer of HfO₂, less this stack's. The learned potential is poor for open 4f shells, so it melted Y in place of Eu, and only the DFT relaxation tells the two apart. There Eu is trivalent, with its 4f electrons held in the core, so their levels are left out of the gap. Our DFT code has no PAW file of Eu, Gd or Yb with 4f in the core, so VASP calculated these cells. The undoped ones are our DFT code's.", "check_against_measurements": "This method missed its check: for six elements, differences between mean shifts were 0.32 V off, where 0.25 was allowed and predicting no change gives 0.44. That supports a large change's direction, and not its size. The other quantities are unchecked. No measured shift was compared for Ba. No measured shift was compared for Eu.", "limits": "There is no silicon channel, gate metal or fixed charge, and the layer was put at the interface by hand. The potentials have no explicit long-range electrostatics. PET-MAD's energies favour large dipoles more than r²SCAN's do, so it probably exaggerates differences between layers. The slab's free faces can set its gap. The melt's height is fixed by an assumed volume for each oxide, which the added thickness mostly repeats.", "note": "This is one small glass. Its step scatters from glass to glass by 0.6 to 1.2 V, depending on the layer, so only the mean of many is a prediction. A state's shares are of its weight inside VASP's PAW spheres, and another division would give other shares.", "zero_of_the_shifts": "The blank only adds HfO₂ to HfO₂, which should shift nothing, yet its vacuum step lies 0.26 ± 0.05 V from that of the stack with no layer, for an unknown cause. So the zero of these shifts is unsure by about that much, and those from the blank were mostly more negative than the measured ones.", "threshold_shift_of_all_cells_V": {"mean": -1.198, "standard_error": 0.086, "cells": 127, "mean_from_the_stack_with_no_layer": -0.934}, "r2SCAN": {"vacuum_step_hafnia_less_silica_eV": 0.368, "slab_gap_eV": 3.194, "highest_filled_state_shares": {"O": 0.92, "Si": 0.0, "Hf": 0.06, "Ba": 0.01, "Eu": 0.0}, "lowest_empty_state_shares": {"O": 0.51, "Si": 0.45, "Hf": 0.0, "Ba": 0.03, "Eu": 0.01}, "threshold_shift_V": -1.918, "largest_force_left_eV_per_angstrom": 0.491, "dopants": {"Ba": {"effective_coordination_number": 4.91, "oxygen_bond_angstrom": 2.671, "share_of_its_oxygens_on_Si": 0.61, "share_of_its_oxygens_on_Hf": 0.39}, "Eu": {"effective_coordination_number": 4.41, "oxygen_bond_angstrom": 2.251, "share_of_its_oxygens_on_Si": 0.56, "share_of_its_oxygens_on_Hf": 0.44}}, "Si_O_Si_bridges": 43, "oxygens_on_one_Si": 10, "O_O_bonds": 0}, "structure_from_the_learned_potentials": {"cell_angstrom": [10.5, 10.5, 30.0], "elements": "O O Si O O O O O O O Si O O O Si Si O O Si Si O O Si Si O O Si O Si Si O Si Si Si Si Si O Si Si O Si O Si O O O O O Si O O O O O O Si O O O O O O O Si O O Si O O O O O Hf O O Hf O O O O O Hf Hf Hf O Hf O O O O Hf O O O Hf O O Hf Hf O O O O O O O Hf O O O Hf Hf Hf O O O O O O O O Hf O O O Hf Hf Hf O Hf O Hf O O Hf O O O O Hf Hf Hf O O O O Ba O Ba Ba Ba O O Eu O Eu Ba O Ba O O", "tags": "01011101001011010000100101111100011100000000010100001111011111011111100021121221221111222221221111221121121221112112212122112112122221121122122111111111111111111", "positions_angstrom": [[8.918, 8.432, 8.541], [2.116, 8.274, 12.186], [9.775, 1.052, 7.307], [6.983, 8.087, 10.385], [9.149, 6.483, 10.03], [2.814, 0.392, 12.455], [4.837, 8.443, 8.139], [0.706, 3.64, 13.486], [6.283, 1.078, 8.755], [0.777, 1.049, 6.72], [6.172, 8.888, 11.571], [5.702, 6.305, 5.71], [0.982, 10.193, 10.682], [4.61, 6.658, 10.042], [7.134, 6.383, 6.583], [2.094, 7.319, 13.641], [3.78, 4.45, 5.456], [2.109, 9.531, 5.595], [1.842, 8.138, 6.436], [5.511, 2.351, 8.109], [5.684, 10.323, 10.941], [2.535, 3.349, 7.409], [4.111, 5.93, 6.106], [8.833, 4.976, 10.425], [6.579, 3.515, 7.886], [0.644, 7.165, 14.256], [0.617, 1.136, 10.042], [3.223, 3.064, 13.168], [8.743, 9.968, 12.122], [8.56, 7.992, 10.036], [4.159, 5.885, 7.73], [8.142, 3.76, 7.608], [2.794, 3.078, 8.978], [2.212, 4.232, 13.85], [3.337, 1.428, 13.673], [10.271, 3.259, 12.235], [8.94, 2.442, 7.008], [2.239, 0.499, 6.293], [9.228, 8.556, 6.95], [8.087, 7.658, 6.181], [5.133, 6.892, 8.573], [8.111, 5.044, 6.583], [3.501, 2.99, 6.145], [4.367, 2.756, 9.178], [4.866, 2.257, 6.635], [0.215, 2.071, 11.286], [2.849, 6.98, 5.787], [7.556, 4.784, 11.402], [3.508, 9.333, 8.468], [3.264, 0.193, 7.574], [6.653, 6.576, 8.125], [2.259, 8.384, 8.005], [9.375, 8.686, 11.25], [8.779, 2.92, 12.811], [2.417, 1.449, 14.99], [2.359, 9.73, 11.43], [0.204, 7.961, 6.493], [2.444, 4.281, 9.947], [6.615, 2.403, 11.112], [6.298, 3.718, 13.41], [5.072, 8.165, 12.439], [2.425, 4.416, 15.414], [8.663, 4.085, 9.119], [6.713, 0.938, 10.38], [3.3, 9.47, 10.084], [10.152, 4.594, 11.294], [7.302, 3.366, 12.272], [1.936, 1.754, 9.369], [2.496, 5.699, 13.05], [9.102, 10.183, 6.698], [2.8, 1.732, 5.362], [9.939, 0.973, 8.927], [10.284, 7.965, 24.211], [9.019, 7.451, 16.977], [6.577, 1.989, 19.659], [6.784, 2.717, 24.214], [1.297, 8.101, 19.962], [1.537, 4.011, 24.585], [3.284, 1.242, 22.824], [8.592, 8.124, 19.92], [10.282, 9.217, 22.628], [3.284, 2.716, 24.212], [5.086, 6.235, 19.216], [1.686, 1.14, 19.427], [1.611, 10.369, 21.063], [7.537, 8.77, 17.266], [8.534, 1.572, 24.638], [3.284, 6.493, 22.826], [6.785, 6.492, 22.825], [8.532, 9.26, 24.586], [8.534, 5.38, 23.113], [4.896, 1.681, 17.238], [10.285, 6.494, 22.822], [1.533, 1.57, 24.636], [10.263, 4.313, 20.411], [5.245, 7.672, 20.666], [5.055, 10.288, 20.935], [8.442, 1.183, 18.844], [3.284, 7.966, 24.213], [5.034, 1.57, 24.637], [6.602, 7.146, 18.202], [1.476, 1.823, 17.587], [10.283, 1.243, 22.825], [6.708, 4.738, 18.85], [3.215, 10.23, 18.941], [5.035, 6.82, 24.638], [7.07, 3.743, 20.525], [6.783, 9.216, 22.629], [10.283, 3.967, 22.631], [8.185, 0.42, 10.853], [6.848, 8.976, 20.566], [8.25, 5.736, 17.826], [6.785, 7.965, 24.212], [8.399, 10.423, 21.018], [7.964, 5.087, 16.061], [5.03, 4.011, 24.586], [8.53, 4.012, 24.588], [6.613, 9.983, 18.778], [6.784, 1.243, 22.826], [3.608, 2.179, 19.777], [8.536, 6.82, 24.638], [5.034, 0.13, 23.113], [8.899, 2.804, 20.186], [1.257, 2.897, 20.276], [3.284, 3.966, 22.628], [3.09, 4.01, 20.447], [4.993, 0.876, 19.066], [1.533, 0.13, 23.11], [5.021, 4.89, 20.906], [5.034, 5.38, 23.113], [5.033, 9.26, 24.586], [8.532, 0.131, 23.113], [6.784, 3.965, 22.63], [3.525, 4.804, 18.648], [3.223, 8.795, 20.348], [1.532, 9.261, 24.584], [10.048, 5.202, 18.632], [8.486, 5.187, 21.037], [3.284, 9.215, 22.628], [10.284, 2.716, 24.214], [10.205, 9.192, 20.503], [1.533, 5.38, 23.113], [1.533, 6.82, 24.638], [8.668, 2.449, 17.443], [3.604, 7.507, 18.791], [10.315, 0.265, 19.215], [10.348, 1.05, 15.637], [1.56, 5.28, 20.989], [4.641, 4.707, 11.502], [8.665, 6.927, 14.396], [1.716, 6.572, 10.094], [9.592, 0.03, 13.297], [4.798, 0.863, 14.037], [4.955, 9.181, 14.354], [8.624, 10.388, 17.171], [3.089, 2.768, 16.752], [1.524, 6.703, 17.574], [7.333, 9.275, 12.696], [6.804, 2.803, 15.819], [3.2, 7.925, 14.629], [6.62, 8.651, 15.565]]}, "structure_after_r2SCAN": {"cell_angstrom": [10.5, 10.5, 30.0], "elements": "O O Si O O O O O O O Si O O O Si Si O O Si Si O O Si Si O O Si O Si Si O Si Si Si Si Si O Si Si O Si O Si O O O O O Si O O O O O O Si O O O O O O O Si O O Si O O O O O Hf O O Hf O O O O O Hf Hf Hf O Hf O O O O Hf O O O Hf O O Hf Hf O O O O O O O Hf O O O Hf Hf Hf O O O O O O O O Hf O O O Hf Hf Hf O Hf O Hf O O Hf O O O O Hf Hf Hf O O O O Ba O Ba Ba Ba O O Eu O Eu Ba O Ba O O", "tags": "01011101001011010000100101111100011100000000010100001111011111011111100021121221221111222221221111221121121221112112212122112112122221121122122111111111111111111", "positions_angstrom": [[8.918, 8.432, 8.541], [2.066, 8.192, 12.128], [9.775, 1.052, 7.307], [6.96, 8.077, 10.45], [9.11, 6.481, 10.026], [2.801, 0.339, 12.36], [4.837, 8.443, 8.139], [0.601, 3.59, 13.486], [6.283, 1.078, 8.755], [0.777, 1.049, 6.72], [6.159, 8.907, 11.658], [5.702, 6.305, 5.71], [0.977, 10.148, 10.613], [4.619, 6.645, 10.041], [7.134, 6.383, 6.583], [1.904, 7.236, 13.594], [3.78, 4.45, 5.456], [2.109, 9.531, 5.595], [1.842, 8.138, 6.436], [5.511, 2.351, 8.109], [5.657, 10.301, 10.946], [2.535, 3.349, 7.409], [4.111, 5.93, 6.106], [8.792, 4.978, 10.428], [6.579, 3.515, 7.886], [0.383, 7.081, 14.018], [0.628, 1.115, 10.03], [3.126, 2.993, 13.126], [8.749, 9.991, 12.059], [8.523, 7.996, 10.038], [4.159, 5.885, 7.73], [8.142, 3.76, 7.608], [2.794, 3.078, 8.978], [2.119, 4.106, 13.885], [3.302, 1.357, 13.581], [10.202, 3.202, 12.219], [8.94, 2.442, 7.008], [2.239, 0.499, 6.293], [9.228, 8.556, 6.95], [8.087, 7.658, 6.181], [5.133, 6.892, 8.573], [8.111, 5.044, 6.583], [3.501, 2.99, 6.145], [4.367, 2.756, 9.178], [4.866, 2.257, 6.635], [0.221, 2.059, 11.26], [2.849, 6.98, 5.787], [7.49, 4.787, 11.366], [3.508, 9.333, 8.468], [3.264, 0.193, 7.574], [6.653, 6.576, 8.125], [2.259, 8.384, 8.005], [9.375, 8.702, 11.208], [8.687, 2.891, 12.736], [2.362, 1.248, 14.872], [2.329, 9.658, 11.392], [0.204, 7.961, 6.493], [2.429, 4.288, 9.936], [6.538, 2.388, 11.084], [6.242, 3.744, 13.375], [5.061, 8.199, 12.542], [2.295, 4.174, 15.46], [8.663, 4.085, 9.119], [6.668, 0.917, 10.375], [3.298, 9.416, 10.072], [10.096, 4.566, 11.3], [7.217, 3.359, 12.219], [1.944, 1.749, 9.36], [2.399, 5.604, 13.134], [9.102, 10.183, 6.698], [2.8, 1.732, 5.362], [9.939, 0.973, 8.927], [10.082, 7.24, 23.935], [8.87, 6.761, 16.782], [6.342, 1.306, 19.416], [6.582, 1.992, 23.937], [1.086, 7.425, 19.714], [1.335, 3.285, 24.309], [3.082, 0.517, 22.548], [8.407, 7.482, 19.583], [10.08, 8.491, 22.351], [3.082, 1.991, 23.935], [4.898, 5.563, 18.985], [1.522, 0.462, 19.196], [1.438, 9.66, 20.802], [7.418, 8.102, 17.102], [8.332, 0.846, 24.362], [3.082, 5.768, 22.55], [6.583, 5.767, 22.549], [8.33, 8.535, 24.309], [8.332, 4.655, 22.836], [4.708, 0.837, 16.926], [10.083, 5.769, 22.546], [1.331, 0.844, 24.36], [10.067, 3.563, 20.183], [5.088, 6.946, 20.448], [4.851, 9.562, 20.653], [8.228, 0.481, 18.632], [3.082, 7.241, 23.936], [4.831, 0.845, 24.361], [6.414, 6.498, 18.008], [1.337, 1.267, 17.417], [10.081, 0.518, 22.549], [6.495, 4.047, 18.58], [3.018, 9.554, 18.697], [4.832, 6.095, 24.361], [6.86, 3.054, 20.26], [6.581, 8.49, 22.353], [10.081, 3.242, 22.355], [8.157, 0.423, 10.789], [6.638, 8.264, 20.302], [8.088, 5.095, 17.678], [6.583, 7.24, 23.936], [8.19, 9.706, 20.75], [7.859, 4.445, 15.921], [4.828, 3.286, 24.31], [8.328, 3.287, 24.311], [6.436, 9.325, 18.529], [6.582, 0.518, 22.549], [3.44, 1.552, 19.387], [8.334, 6.094, 24.362], [4.832, -0.596, 22.836], [8.686, 2.092, 19.943], [1.1, 2.175, 20.103], [3.082, 3.241, 22.351], [2.894, 3.321, 20.214], [4.807, 0.158, 18.795], [1.33, -0.595, 22.834], [4.826, 4.177, 20.648], [4.832, 4.655, 22.837], [4.831, 8.535, 24.31], [8.33, -0.594, 22.836], [6.581, 3.24, 22.353], [3.339, 4.144, 18.418], [3.011, 8.119, 20.111], [1.33, 8.535, 24.307], [9.872, 4.458, 18.415], [8.292, 4.477, 20.753], [3.082, 8.489, 22.352], [10.082, 1.991, 23.937], [10.012, 8.535, 20.24], [1.331, 4.655, 22.837], [1.33, 6.095, 24.361], [8.425, 1.71, 17.201], [3.425, 6.846, 18.586], [10.15, -0.339, 19.032], [10.297, 0.379, 15.574], [1.363, 4.568, 20.718], [4.545, 4.81, 11.629], [8.424, 6.295, 14.256], [1.618, 6.548, 10.049], [9.649, 0.148, 13.135], [4.783, 0.842, 13.929], [4.728, 9.106, 14.556], [8.592, 9.636, 17.063], [3.019, 2.371, 16.796], [1.308, 6.038, 17.418], [7.366, 9.34, 12.703], [6.634, 2.28, 15.589], [2.932, 7.851, 14.66], [6.489, 8.146, 15.397]]}, "run_times": ["melt and quench of 2 cells with the learned potential PET-MAD, 64 runs (161 atoms): 1,944 to 5,264 s each on 4 vCPUs (AMD EPYC, Intel Xeon).", "r²SCAN relaxation in VASP, 128 runs (161 atoms): 1,142 to 6,429 s each on 16 vCPUs (AMD EPYC, Intel Xeon).", "HSE06 single point in VASP, 4 runs (161 atoms): 1,401 to 2,580 s each on 16 vCPUs (AMD EPYC)."]}